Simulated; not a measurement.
{"material": "amorphous Sn₈Ge₆Te₈₆", "family": "selector and phase-change alloys", "design": {"base": "Te", "second": "Sn", "second_percent": 8, "third": "Ge", "third_percent": 6, "fourth": null, "fourth_percent": 0}, "nominal_atomic_percent": {"Ge": 6.0, "Sn": 8.0, "Te": 86.0}, "method": "One cell of this glass, which learned potentials quenched from the melt and DFT then relaxed. One cell's values scatter about the glass's. The melts were cooled under a load, which was chosen to bring six trial glasses near their measured densities. So fast a quench leaves more disorder than a real glass has, and the composition may really crystallise or unmix. VASP then calculated the cells in r²SCAN+rVV10 at one k-point, without spin. A cell counts as relaxed if no force is over 0.15 eV/Å. A learned potential proposes how the ions follow a strain or a field, and directions in which it slides are pinned. That can leave one cell's modulus a fifth too high. The moduli are Voigt's averages, an upper bound. Neighbours are counted within 0.4 Å of the sum of their covalent radii but not across four-membered rings, and their means are over the atoms. The mean bond length averages each kind of bond's median. The formation energy is from the elements' crystals and molecules, whose runs had their own cutoff and k-meshes, with no correction. The electrons' responses are plain r²SCAN's. The spectrum is of independent electrons on a finer mesh, with the empty bands raised by HSE06's shift. Tauc's line is fitted where α is 100,000 to 400,000 per cm. The index is at 1550 nm, from that spectrum alone. The index leaves out the defects' absorption, below the Tauc gap or under 0.25 eV in r²SCAN. A nearly gapless cell's index can be a fifth from the others'.", "check_against_measurements": {"summary": "Against measurements on chalcogenide films and glasses, this method's mean error, and its root-mean-square error in a change, were: density 3% low and 4% (32 cases, and 1 with no value); Young's modulus 14% low and 20% (32 cases); index 7% high and 11% (18 cases); dielectric constant κ 4% high and 24% (8 cases, and 2 with no value); Tauc gap 22% low and 29% (27 cases). Over amorphous materials of all sorts, they were 1% high and 2% for 50 bond lengths, and 1% high and 13% for 53 coordination numbers. Between like materials the Tauc gap did no better than predicting no change. There were too few cases to judge dielectric constant κ. No formation energy or thermal conductivity was compared.", "properties": {"density": {"bar": "met", "least_change_taken_as_resolved": "10%"}, "Young's modulus": {"bar": "missed, with an error in a change of 20%, against a bar of 13% and 44% for predicting no change", "least_change_taken_as_resolved": "22%"}, "refractive index": {"bar": "missed, with an error in a change of 11%, against a bar of 3.5% and 22% for predicting no change", "least_change_taken_as_resolved": "13%"}, "mean bond length": {"bar": "missed, with an error in a change of 2.7% among films, against a bar of 2% and 22% for predicting no change", "least_change_taken_as_resolved": "4%"}, "mean coordination number": {"bar": "missed, with an error in a change of 13% (15% among films), against a bar of 10% and 69% for predicting no change", "least_change_taken_as_resolved": "17%"}}, "failed": {"Tauc gap, between like materials": "an error in a change of 29%, against a bar of 9% and 24% for predicting no change"}}, "atoms_in_the_cell": {"Ge": 6, "Sn": 8, "Te": 86}, "density_g_per_cm3": 5.782, "youngs_modulus_gpa": 23.581, "mean_coordination": 2.6, "mean_bond_length_angstrom": 2.864, "formation_energy_ev_per_atom": 0.054, "bulk_modulus_gpa": 18.764, "shear_modulus_gpa": 9.136, "failures": [], "structure_from_the_learned_potential": {"cubic_cell_side_angstrom": 15.116, "positions_angstrom": {"Ge": [[10.884, 0.749, 7.274], [10.352, 3.382, 4.409], [9.395, 1.908, 0.485], [14.269, 1.448, 8.8], [2.007, 10.805, 14.363], [2.729, 13.542, 6.386]], "Sn": [[1.953, 0.025, 0.932], [8.191, 6.074, 7.013], [6.348, 8.294, 9.982], [5.185, 12.528, 8.833], [3.796, 12.841, 2.55], [13.623, 7.841, 6.188], [8.96, 14.193, 3.032], [4.698, 1.126, 8.979]], "Te": [[5.314, 6.375, 13.496], [13.613, 9.497, 8.776], [3.955, 11.244, 6.362], [10.398, 6.879, 13.51], [10.966, 14.26, 11.58], [6.445, 4.08, 10.207], [1.89, 8.249, 13.66], [14.225, 8.871, 2.367], [9.539, 13.843, 8.304], [2.208, 3.374, 9.457], [6.247, 14.654, 6.874], [0.712, 13.244, 4.723], [11.293, 9.4, 12.37], [10.513, 10.693, 3.094], [12.813, 14.964, 5.757], [4.078, 0.309, 5.211], [4.403, 11.208, 0.119], [8.647, 8.071, 0.254], [1.417, 5.5, 4.214], [8.05, 11.464, 12.299], [2.475, 8.799, 9.206], [1.046, 0.687, 3.746], [6.528, 14.55, 10.685], [8.632, 5.313, 3.85], [3.858, 10.511, 10.984], [4.162, 6.133, 10.796], [4.602, 1.846, 12.637], [10.965, 1.52, 2.634], [2.761, 3.584, 13.689], [4.914, 5.805, 2.001], [7.163, 3.195, 0.875], [11.773, 13.104, 2.257], [2.832, 9.195, 2.744], [4.214, 4.563, 4.351], [13.859, 14.079, 8.154], [5.95, 7.978, 7.029], [7.829, 10.941, 9.508], [9.837, 12.46, 5.772], [11.85, 2.422, 9.054], [11.157, 13.537, 14.472], [7.346, 4.526, 13.16], [13.322, 10.408, 4.466], [7.894, 10.265, 6.366], [8.756, 1.417, 12.29], [10.024, 7.489, 2.831], [14.514, 1.0, 15.007], [3.562, 5.275, 7.789], [0.902, 10.636, 7.808], [2.956, 14.679, 12.735], [14.319, 13.272, 13.739], [0.542, 6.153, 7.569], [0.2, 11.889, 0.819], [6.555, 1.365, 3.034], [1.978, 8.066, 5.13], [10.042, 8.424, 6.493], [12.189, 4.401, 1.011], [13.261, 6.66, 14.503], [6.85, 8.924, 13.073], [14.891, 3.458, 1.429], [2.526, 14.106, 8.971], [10.521, 8.463, 9.413], [8.672, 2.35, 9.698], [5.422, 14.855, 1.102], [5.499, 8.405, 2.884], [0.966, 2.358, 7.153], [0.201, 1.392, 11.211], [7.962, 11.385, 1.779], [1.472, 11.87, 12.008], [14.17, 3.613, 12.559], [10.994, 2.884, 13.815], [8.9, 2.006, 6.067], [12.988, 5.155, 10.625], [5.41, 13.042, 12.803], [11.661, 11.574, 8.315], [6.093, 11.614, 3.889], [8.586, 14.541, 15.081], [2.884, 2.82, 1.228], [11.726, 5.796, 7.279], [0.939, 6.269, 0.341], [14.116, 8.964, 12.804], [5.967, 3.806, 7.345], [12.704, 3.92, 5.437], [0.045, 6.88, 10.234], [13.627, 6.389, 3.541], [12.573, 12.011, 11.004], [8.655, 6.414, 10.04]]}}, "structure_relaxed_by_dft": {"cubic_cell_side_angstrom": 15.254, "positions_angstrom": {"Ge": [[10.966, 0.575, 7.369], [10.596, 3.313, 4.494], [9.573, 1.899, 0.562], [14.445, 1.412, 8.908], [2.029, 11.028, 14.566], [2.802, 13.514, 6.263]], "Sn": [[1.864, 0.03, 0.954], [8.141, 5.86, 7.394], [6.58, 8.274, 10.399], [5.072, 12.729, 8.94], [4.255, 13.562, 2.233], [13.745, 7.944, 6.366], [9.027, 14.467, 3.372], [4.876, 1.208, 8.632]], "Te": [[5.696, 6.532, 13.783], [13.765, 9.558, 8.88], [3.953, 11.19, 6.634], [10.432, 6.737, 13.618], [10.968, 14.286, 11.786], [6.553, 3.82, 9.552], [1.662, 8.514, 13.774], [14.23, 9.096, 2.416], [9.555, 13.844, 8.449], [2.477, 3.138, 9.767], [6.365, 14.522, 6.743], [0.772, 13.261, 4.638], [11.176, 9.429, 12.409], [10.452, 10.766, 3.125], [12.883, 14.937, 5.848], [4.257, 0.045, 5.022], [4.508, 11.481, 0.051], [8.895, 7.988, 0.332], [1.125, 5.7, 4.07], [8.044, 11.75, 12.314], [2.56, 8.988, 9.62], [1.046, 0.629, 3.815], [6.392, 14.766, 10.626], [8.858, 5.179, 3.937], [3.869, 10.96, 11.225], [4.371, 6.61, 11.392], [4.58, 1.994, 12.672], [11.254, 1.526, 2.68], [2.788, 3.804, 13.772], [5.617, 6.303, 2.479], [7.681, 3.759, 0.664], [11.989, 12.952, 2.312], [2.645, 9.394, 2.747], [4.232, 4.342, 3.943], [14.069, 14.173, 8.213], [5.817, 7.839, 7.541], [7.652, 11.026, 9.561], [9.633, 12.378, 5.95], [12.022, 2.357, 9.018], [11.178, 13.514, 14.871], [7.364, 4.111, 13.163], [13.336, 10.386, 4.711], [7.435, 10.062, 6.607], [8.711, 1.389, 12.503], [10.216, 7.328, 2.814], [14.608, 0.927, 15.126], [3.943, 5.025, 8.082], [1.058, 10.563, 7.852], [2.916, 14.999, 12.965], [14.358, 13.303, 14.0], [0.504, 6.086, 7.457], [0.314, 12.203, 0.979], [7.03, 1.4, 3.376], [1.823, 8.165, 5.112], [9.756, 8.357, 6.587], [12.303, 4.301, 0.916], [13.34, 6.519, 14.475], [6.969, 9.191, 13.29], [15.119, 3.451, 1.343], [2.585, 14.39, 8.75], [10.48, 8.661, 9.474], [8.917, 2.382, 9.932], [5.681, 0.57, 1.072], [5.304, 8.877, 3.335], [1.06, 2.616, 7.426], [0.148, 1.533, 11.34], [8.117, 11.007, 1.535], [1.359, 12.184, 12.267], [14.256, 3.918, 12.636], [11.283, 2.657, 13.991], [9.067, 1.996, 6.17], [13.018, 5.169, 10.547], [5.384, 13.282, 12.918], [11.674, 11.564, 8.299], [6.644, 12.397, 3.511], [8.618, 14.614, 0.268], [2.888, 2.867, 1.111], [11.703, 5.966, 7.288], [0.906, 6.261, 0.168], [14.054, 9.036, 12.866], [5.575, 3.649, 6.284], [12.882, 4.088, 5.545], [0.045, 6.783, 10.084], [13.679, 6.524, 3.522], [12.412, 12.002, 11.163], [8.832, 6.471, 10.277]]}}, "run_times": ["melt and quench on a learned NEP in LAMMPS, and an anneal on PET-MAD-S 1.6, 6 runs (100 atoms): 918 to 974 s each on 4 vCPUs (AMD EPYC).", "r²SCAN+rVV10 relaxation in VASP, 6 runs (100 atoms): 821 to 1,880 s each on 16 vCPUs (AMD EPYC, Intel Xeon).", "r²SCAN response to a field in VASP, with no result, 3 runs: 110 to 133 s each on 16 vCPUs (AMD EPYC).", "r²SCAN+rVV10 elastic constants in VASP, 6 runs (100 atoms): 1,141 to 2,086 s each on 16 vCPUs (AMD EPYC, Intel Xeon).", "HSE06 levels in VASP, 4 runs (100 atoms): 220 to 284 s each on 16 vCPUs (AMD EPYC).", "r²SCAN optical spectrum in VASP, 4 runs (100 atoms): 652 to 795 s each on 16 vCPUs (AMD EPYC).", "r²SCAN response to a field in VASP (100 atoms): 6,120 s on 16 vCPUs (Intel Xeon)."]}